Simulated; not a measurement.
{"formula": "KZnPO4", "space_group": "Pna2_1", "property": "Pockels effect", "method": {"name": "r²SCAN perturbation theory for χ⁽²⁾, the Raman tensors, the Born charges and the vibrations at Γ, in a clamped cell at 0 K and at low optical frequency", "program": "The DFT code, with our own scripts for combining those by Veithen, Gonze and Ghosez's formula", "known_error": "In our tests of χ⁽²⁾, from which the electrons' part follows, on 17 crystals with gaps over 1.5 eV in r²SCAN, a main entry was typically 15% from the one measured with infrared light and at worst 3 times it, in NaNO₂, and small entries were far rougher."}, "notes": ["The electrons' response keeps r²SCAN's own gap, which is about 4.8 eV on its k-mesh, though a mesh can miss the band edges. The electrons' part of r doesn't rest on the vibrations, and is given for its own best directions.", "r²SCAN can make the gap of an oxide of Zn far too narrow and the electrons' response too large, as in our tests it made ZnO's d₃₃ three times what Zu et al. (arXiv:2304.14532) measured.", "The remaining notes are on the crystal's structure and ground state.", "A real form can lie above another if it is made at high pressure or temperature. DFT can also misrank two forms, as r²SCAN puts rutile above anatase, and hcp Co above bcc.", "The gap in r²SCAN is typically 20 to 30% too narrow, by our tests."], "structure": {"cell": {"a": 8.513, "b": 8.991, "c": 5.305}, "sites": [["K", "4a", 0.0029, 0.236, 0], ["Zn", "4a", 0.1965, 0.5845, 0.0092], ["P", "4a", 0.2087, 0.4238, 0.506], ["O", "4a", 0.0303, 0.4214, 0.48], ["O", "4a", 0.2178, 0.9366, 0.7398], ["O", "4a", 0.235, 0.7815, 0.1404], ["O", "4a", 0.2375, 0.0592, 0.1637]], "relaxed_in": "r²SCAN", "starting_structure": "a calculated one from the Materials Project"}, "values": {"largest_r_pm_per_V": null, "largest_n3r_pm_per_V": null, "largest_n3r_over_the_permittivity_along_the_field_pm_per_V": null, "largest_electrons_part_pm_per_V": 0.56, "refractive_indices_for_light_polarised": {"along a": 1.558, "along b": 1.583, "along c": 1.594}}, "ground_state": {"method": "r²SCAN", "program": "dft", "energy_above_hull_meV_per_atom": 10, "magnetic_order": "none"}, "notes_on_the_results": {"notes": ["No r is given. A vibration at Γ is imaginary, at 41i cm⁻¹, so in r²SCAN the crystal would distort, unless zero-point motion or heat holds it. The ions' response is given only at a minimum. That vibration's kinetic energy is 84% O. Moving the atoms along the vibration at 41i cm⁻¹ would lower the space group to P2_1.", "The remaining notes are on the crystal's structure and ground state.", "The crystal lies 10 meV per atom above another structure of this formula, one from the Materials Project in space group P6_3."]}, "run_times": {"this_property": ["r²SCAN DFPT Raman tensors and χ⁽²⁾ with their ground state (28 atoms, 12 k-points, 45-point k-mesh for the density and further k-points of its own for the field's response): 96 s on 16 vCPUs (AMD EPYC).", "r²SCAN DFPT Γ-point phonons, permittivity and Born charges with their ground state (28 atoms, 24 k-points, further k-points of its own for the field's response): 89 s on 16 vCPUs (AMD EPYC).", "Together these used 49 vCPU-minutes."]}}